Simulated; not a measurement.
{"formula": "Na2CoO3", "space_group": "C2/m", "property": "magnetic ground state among collinear orders", "method": {"name": "r²SCAN+U (U = 2.3 eV on Co)", "program": "dft", "known_error": "On oxides and halides with a U in our tests, it told rightly whether a magnet has a net moment or is an antiferromagnet in 158 of 184, missed measured ordered moments by 0.3 μB on average, and gave an order to 10 of 11 that really have none. Its competing phases and elements may have used any of our builds. Put on one zero, their energies agreed within 0.13 meV per atom in nine of ten, but about one magnetic run in fifty ended in another state."}, "notes": ["The moments are spins alone, and a site's is that within a sphere whose radius is about 0.4 of its atom's shortest bond.", "A label such as O2 counts that element's sites, in the structure's order.", "In our tests on oxides, the gap in r²SCAN with a U missed measured ones by 0.5 eV on average, and was about as often too wide as too narrow."], "caution": "Some of these results are doubtful; see the notes after them.", "values": {"magnetic_order": "antiferromagnetic", "kind_of_order_is_decided_in_this_method": true, "net_moment_μB_per_formula_unit": 0.0, "site_moments_μB": {"Co": [1.0, -1.0], "O2": [0.11, -0.11]}, "list_of_orders": [{"order": "spins opposed in all of the Co–Co pairs at 2.93 Å, all at 3.03 Å, none at 5.51 Å and all at 5.58 Å", "energy_meV_per_magnetic_atom": -15.8}, {"order": "the ground state's order (spins opposed in all of the Co–Co pairs at 2.93 Å, all at 3.03 Å, all at 5.51 Å and none at 5.58 Å)", "energy_meV_per_magnetic_atom": -15.7}, {"order": "spins opposed in half of the Co–Co pairs at 2.93 Å, all at 3.03 Å, half at 5.51 Å and none at 5.58 Å", "energy_meV_per_magnetic_atom": -10.6}, {"order": "spins opposed in half of the Co–Co pairs at 2.93 Å, all at 3.03 Å, half at 5.51 Å and all at 5.58 Å", "energy_meV_per_magnetic_atom": -10.5}, {"order": "parallel spins", "energy_meV_per_magnetic_atom": 0}]}, "structure": {"cell": {"a": 5.151, "b": 8.874, "c": 5.576, "beta": 108.92}, "sites": [["Na", "2a", 0, 0, 0], ["Na", "2d", 0, 0.5, 0.5], ["Na", "4g", 0, 0.344, 0], ["Co", "4h", 0, 0.1711, 0.5], ["O", "4i", 0.1894, 0, 0.6973], ["O", "8j", 0.2502, 0.1916, 0.3008]], "relaxed_in": "r²SCAN+U (U = 2.3 eV on Co)", "starting_structure": "a calculated one from the Alexandria database"}, "ground_state": {"method": "r²SCAN+U", "program": "dft", "energy_above_hull_meV_per_atom": 43}, "notes_on_the_results": {"notes": ["By their coarse meshes of k-points, the list's energies can be several meV off.", "Spins are opposed in all of the Co–Co pairs at 2.93 Å and in all at 3.04 Å. The spins form alternating (110) layers, 1.5 to 2.8 Å apart.", "This is the lowest state found from 18 collinear starts. The list's distances and energies, per Co, are from rougher runs with fewer k-points, on the structure relaxed from parallel spins. With the two compared states relaxed and with the full k-points, this state lies 16.3 meV per Co below parallel spins. The list leaves out further states, from −9.3 up.", "The electrons with a U may settle in several states, and this is the lowest that a search found in this cell. A run that starts from free atoms' orbitals, with high parallel spins, ends instead in a metal with moments of 2.5 μB. That lies 81 meV per atom above the lowest state that a search of the orbitals finds, with both on a starting guess that a learned potential had relaxed and DFT hadn't."]}}